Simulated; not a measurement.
{"formula": "MnTi2S6", "space_group": "C2/m", "property": "effective masses", "method": {"name": "r²SCAN+rVV10 without spin–orbit coupling or phonons, as the bare bands' conductivity masses, averaged over each edge's carriers at 300 K", "program": "The DFT code and BoltzTraP2 26.3.1", "known_error": "We have no test on magnets, whose masses depend strongly on the functional."}, "notes": ["A carrier's mass is the harmonic mean over directions.", "The distance to the next band is the least at one k-point, among the states within 0.1 eV of the edge.", "The moments are held in their order, which a real crystal may have lost at 300 K. Another order, even of nearly the same energy, can halve or double a heavy mass.", "The remaining notes are on the crystal's structure and ground state.", "r²SCAN+rVV10 can choose the wrong magnetic order, or give one to a crystal that really has none."], "caution": "Some of these results are doubtful; see the notes after them.", "structure": {"cell": {"a": 15.184, "b": 3.392, "c": 7.105, "beta": 107.03}, "sites": [["Mn", "2a", 0, 0, 0], ["Ti", "4i", 0.3335, 0, 0.6687], ["S", "4i", 0.1615, 0, 0.0872], ["S", "4i", 0.1671, 0, 0.5748], ["S", "4i", 0.4999, 0, 0.771]], "relaxed_in": "r²SCAN+rVV10", "starting_structure": "a calculated one from the Alexandria database"}, "values": {"electron_mass_mₑ": 0.78, "electron_masses_by_direction_mₑ": {"along b": 0.51, "at 29° from [101]": 0.71, "at 12° from [10−1]": 2.1}, "electron_mass_within_layers_mₑ": 0.59, "electron_density_of_states_mass_mₑ": 2.5, "effective_density_of_conduction_states_at_300_K_per_cm3": 9.7e+19, "distance_to_the_next_conduction_band_of_its_spin_eV": 0.11, "hole_mass_mₑ": 0.3, "hole_masses_by_direction_mₑ": {"at 25° from [101]": 0.17, "along b": 0.26, "at 16° from [10−1]": 6.8}, "hole_mass_within_layers_mₑ": 0.2, "hole_density_of_states_mass_mₑ": 0.65, "effective_density_of_valence_states_at_300_K_per_cm3": 1.3e+19, "distance_to_the_next_valence_band_of_its_spin_eV": 0.0}, "ground_state": {"method": "r²SCAN+rVV10", "program": "dft", "energy_above_hull_meV_per_atom": 23, "magnetic_order": "antiferromagnetic"}, "notes_on_the_results": {"notes": ["The gap of these bands, 0.15 eV, is well under HSE06's, 0.60, but HSE06 can overstate the gaps of such compounds, so either may be the nearer.", "The real crystal may be a metal, without these band edges.", "The magnetic cell is twice as large as the crystal's primitive cell. That folds the bands, so the next band can be the same one, brought from another wavevector.", "The remaining notes are on the crystal's structure and ground state.", "Calculated moments can open a gap as narrow as this crystal's in one that is really a metal, as r²SCAN's do in TaSe₂, though a real gap may also be wider."]}, "run_times": {"this_property": ["r²SCAN+rVV10 single point with band energies, 6 runs (18 atoms, 320 k-points, spin-polarised): from 26 s (bands at 43 k-points) to 61 s (bands at 320 k-points) on 16 vCPUs (AMD EPYC), summing to 4.9 min.", "BoltzTraP2, band interpolation and Boltzmann transport (18 atoms, 16 bands, 817 irreducible k-points): 43 s on 4 vCPUs (AMD EPYC).", "Together these used 81 vCPU-minutes."]}}